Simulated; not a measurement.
{"formula": "HgCdTe2", "space_group": "P3m1", "property": "point defect", "of": {"defect": "interstitial H"}, "method": {"name": "HSE06 supercell at one k-point, with the atoms held where r²SCAN+rVV10 left them after a search in PBEsol, and corrected for its size", "program": "VASP 6.6.1, with our DFT code for the band gap and the permittivities, and pydefect 0.10.1 for the correction", "known_error": "Hydrogen's levels were 0.09 eV from measured ones on average in eight semiconductors."}, "notes": ["Charges from +1 to −1 were calculated, in a supercell of 48 atoms whose images lie 11.9 Å apart. There, at one mean-value k-point, away from Γ, VASP relaxed twelve defect structures with PBEsol, and then, with r²SCAN+rVV10, the best at each charge that the defect held. A relaxation stops, often at its first step in the second functional, once it is predicted to gain under 4 meV more in the first or 8 meV in the second, and that gain is counted. One that runs out of steps may have up to 50 meV left. The size correction (after Kumagai and Oba) uses a static permittivity of 14.0 to 14.4 by axis, from our DFT code's perturbation theory with r²SCAN. That functional gives this crystal a direct gap of only 0.24 eV, so the permittivity is a rough one, from a coarse k-mesh that avoids the points of high symmetry.", "A shallow level's depth isn't the hybrid's own, since the model takes its mass and permittivity from the study in r²SCAN.", "The remaining notes are on the crystal's structure and ground state.", "With spin–orbit coupling a gap in r²SCAN+rVV10 is usually too narrow, so it needn't be nearer the real one than the gap without."], "caution": "Some of these results are doubtful; see the notes after them.", "structure": {"cell": {"a": 4.606, "c": 7.556}, "sites": [["Hg", "1a", 0, 0, 0], ["Cd", "1b", "1/3", "2/3", 0.4985], ["Te", "1a", 0, 0, 0.3747], ["Te", "1b", "1/3", "2/3", 0.8731]], "relaxed_in": "r²SCAN+rVV10", "starting_structure": "a calculated one from the Open Quantum Materials Database"}, "values": {"host_band_gap_eV": 0.61, "stable_charges": [1, 0], "transition_levels": [{"charges": "+1/0", "above_valence_band_eV": 0.61, "below_conduction_band_eV": 0.0, "kind": "shallow donor"}]}, "ground_state": {"method": "r²SCAN+rVV10", "program": "our DFT code", "energy_above_hull_meV_per_atom": 9, "magnetic_order": "none"}, "notes_on_the_results": {"notes": ["VASP then ran HSE06 on two of the defect's structures and on the perfect cell, with the atoms held. Those are the states that were stable in r²SCAN or might become so, and the hybrid hasn't tested any other charge. The valence-band top is the perfect cell's highest level, moved by r²SCAN's step from its k-point to the true top, and the gap of 0.6 eV is HSE06's by our DFT code. Spin–orbit coupling is left out, and may narrow that gap by up to a few tenths of an eV.", "As the Fermi level rises through the gap, the defect's charge goes from +1 to 0. (+1/0) is shallow: no deeper state of its electron was found, and a hydrogen-like model with a calculated band mass of 0.061 free-electron masses binds it by under 0.01 eV. No negative state was found to be stable in the gap.", "Counting from the valence-band top, the study from r²SCAN+rVV10's energies, in the same gap, has (+1/0) shallow, under 0.01 eV from the conduction-band bottom by a hydrogen-like model.", "At a charge of +1, it has 1 Te at 1.68 Å.", "In HSE06 some of the charge is in a band at a charge of 0, so that state is left out.", "These further numbers aren't settled. A state at a charge of 0 isn't counted, since some of the charge is in a band. If it is counted, then by HSE06's own states, at +1 and 0, (+1/0) lies 1.07 eV inside the conduction band. The energy of so spread an electron depends on the cell. At its one k-point, the perfect crystal's lowest empty level lies 1.22 eV above the conduction-band bottom, and the electron gains up to 0.08 eV by exchange with itself.", "Only its likeliest places were calculated, so a lower one may have been missed. With so narrow a gap in r²SCAN the bands are far from parabolic, so the band mass is rough, and so is a shallow level's depth. Only the nearest neighbours are listed, so longer bonds may be left out.", "Another form of this crystal is 5 meV per atom lower, so this one may be unstable to a distortion that this supercell can't hold.", "The remaining notes are on the crystal's structure and ground state.", "In r²SCAN+rVV10, a gap as narrow as this crystal's is often half the real one, or less."]}, "run_times": {"this_property": ["Our DFT code, r²SCAN single point, 2 runs (4 atoms): 4 s (75 k-points) and 8 s (320 k-points) on 4 vCPUs (AMD EPYC).", "Our DFT code, r²SCAN single point with band energies, 4 runs (4 atoms, 196 k-points): from 7 s (bands at 7 k-points) to 11 s (bands at 117 k-points) on 4 vCPUs (AMD EPYC), summing to 35 s.", "Our DFT code, HSE06 single point (4 atoms, 144 k-points): 26 s on 16 vCPUs (AMD EPYC).", "Our DFT code, HSE06 single point with band energies (4 atoms, 144 k-points, bands at 4 k-points): 45 s on 16 vCPUs (AMD EPYC).", "Our DFT code, r²SCAN DFPT permittivity and Born charges with their ground state (4 atoms, 75 k-points): 2.5 min on 4 vCPUs (AMD EPYC).", "Our DFT code, r²SCAN DFPT Γ-point phonons with their ground state (4 atoms, 75 k-points): 6.7 min on 4 vCPUs (AMD EPYC).", "pydefect, finite-size charge corrections, 13 runs: 2 to 4 s each on 4 vCPUs, summing to 33 s.", "Its runs, timed or not, include those on the perfect crystal, and the semilocal search for the defect's structures."]}}